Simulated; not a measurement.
{"formula": "Nb3Au2", "space_group": "I4/mmm", "property": "relaxed structure and formation energy", "method": {"name": "r²SCAN", "program": "our DFT code", "known_error": "On alloys and other crystals with few anions or none in our tests, it missed measured formation enthalpies by 0.05 eV per atom and volumes by 1.5% on average."}, "notes": ["A learned potential took the relaxation's first steps, and DFT finished it. No distortion of lower symmetry was looked for, except any that an order of spins or orbitals brings, so the crystal may be unstable against one.", "The values with spin–orbit coupling rest on a further run, with no atom moved. All the others leave it out. In our tests on six compounds, our DFT code and VASP differed by 0.01 eV per atom on average in the coupling's effect on the formation energy.", "The hull is built from a list of measured and predicted phases of these elements, in the same method. Most of those were relaxed by a learned potential and then loosely by DFT, which in a few left the potential's cell as it was.", "In our tests the cohesive energies of 22 transition metals missed by 0.4 eV per atom on average, and a compound carries its elements' errors in proportion.", "The states at the Fermi level are averaged over about 0.1 eV.", "A label such as Nb1 counts that element's sites, in the structure's order.", "The formation energy is relative to bcc Nb and fcc Au."], "structure": {"cell": {"a": 3.403, "c": 15.275}, "sites": [["Nb", "2a", 0, 0, 0], ["Nb", "4e", 0, 0, 0.3999], ["Au", "4e", 0, 0, 0.1995]], "relaxed_in": "r²SCAN", "before_relaxation": {"source": "a measured one from the Crystallography Open Database", "space_group": "I4/mmm", "cell": {"a": 3.38, "c": 15.18}, "sites": [["Nb", "2a", 0, 0, 0], ["Nb", "4e", 0, 0, 0.4], ["Au", "4e", 0, 0, 0.2]]}}, "values": {"formation_energy_eV_per_atom": -0.193, "energy_above_hull_meV_per_atom": 0, "cohesive_energy_eV_per_atom": 5.42, "band_gap_eV": 0.0, "states_at_fermi_level_per_eV_per_atom": 0.68, "unenhanced_sommerfeld_coefficient_mJ_per_K2_per_mol_of_atoms": 1.61, "density_g_per_cm3": 12.63, "volume_Å3_per_atom": 17.69, "magnetic_order": "none", "formation_energy_with_spin_orbit_eV_per_atom": -0.212, "band_gap_with_spin_orbit_eV": 0.0, "states_at_fermi_level_with_spin_orbit_per_eV_per_atom": 0.7, "dimensions_of_bonding": 3, "is_polar": false, "nearest_neighbours_Å": {"Nb–Au": 2.84, "Nb–Nb": 2.85}, "neighbours": {"Nb1": "12 Nb (8 at 2.85 and 4 at 3.40 Å) and 2 Au at 3.05 Å", "Nb2": "5 Au (4 at 2.84 and 1 at 3.06 Å) and 9 Nb (4 at 2.85, 1 at 3.06 and 4 at 3.40 Å)", "Au": "6 Nb (4 at 2.84, 1 at 3.05 and 1 at 3.06 Å) and 4 Au at 2.86 Å"}, "lowest_mixture_of_other_formulas": [{"formula": "Nb2Au", "space_group": "Fmmm", "share_of_atoms": 0.8, "formation_energy_eV_per_atom": -0.158, "structure_is_from": "Alexandria"}, {"formula": "NbAu2", "space_group": "P6/mmm", "share_of_atoms": 0.2, "formation_energy_eV_per_atom": -0.168, "structure_is_from": "the Materials Project"}], "energy_above_that_mixture_meV_per_atom": -33}, "measured": ["Measured at an unlisted temperature: a = 3.380 Å and c = 15.180 Å (Naturwissenschaften 47, 512, 1960; COD 1510447). The relaxed volume is 2.0% larger. In the measured cell, the relaxed fractional coordinates put every atom within 0.01 Å of its measured place.", "Measured: volume 17.34 Å³/atom (diffraction)."], "notes_on_the_results": {"notes": ["Learned potentials relaxed some other structures of this formula and put them higher, and DFT didn't calculate them. The nearest is in space group P4_132, and is estimated to lie about 110 meV per atom higher.", "The relaxed crystal is itself among the listed phases, one from the Materials Project, and the Materials Project or the COD lists a sample in its space group.", "No lower state came from starting with parallel or opposed spins."]}, "run_times": {"relaxation_and_ground_state": ["Our DFT code, r²SCAN single point, 12 runs: from 3 s (5 atoms, 576 k-points, light settings) to 1.8 min (10 atoms, 288 k-points, spin-polarised, light settings) on 4 vCPUs, summing to 5.7 min.", "Our DFT code, r²SCAN relaxation (5 atoms, 512 k-points, 6 steps): 29 s on 4 vCPUs (AMD EPYC).", "Our DFT code, r²SCAN single point with band energies (5 atoms, 512 k-points, bands at 223 k-points): 16 s on 4 vCPUs (Intel Xeon).", "Our DFT code, r²SCAN single point with density of states (5 atoms, 243 k-points, 1,944-point k-mesh for the density of states): 6 s on 4 vCPUs (Intel Xeon 6975P-C).", "Our DFT code, r²SCAN+SOC single point with density of states (5 atoms, 243 k-points, 1,944-point k-mesh for the density of states): 95 s on 4 vCPUs (Intel Xeon 6975P-C).", "Together these used 33 vCPU-minutes."]}}